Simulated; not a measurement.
{"formula": "Ta4CuSi", "space_group": "I422", "property": "relaxed structure and formation energy", "method": {"name": "r²SCAN", "program": "dft", "known_error": "On alloys and other crystals with few anions or none in our tests, it missed measured formation enthalpies by 0.05 eV per atom and volumes by 1.5% on average. Its competing phases and elements may have used any of our builds. Put on one zero, their energies agreed within 0.13 meV per atom in nine of ten, but about one magnetic run in fifty ended in another state."}, "notes": ["A learned potential took the relaxation's first steps, and DFT finished it. No distortion of lower symmetry was looked for, except any that an order of spins or orbitals brings, so the crystal may be unstable against one.", "The values with spin–orbit coupling rest on a further run, with no atom moved. All the others leave it out.", "The hull is built from a list of measured and predicted phases of these elements, in the same method. Most of those were relaxed by a learned potential and then loosely by DFT, which in a few left the potential's cell as it was.", "In our tests the cohesive energies of 22 transition metals missed by 0.4 eV per atom on average, and a compound carries its elements' errors in proportion.", "The states at the Fermi level are averaged over about 0.1 eV.", "The formation energy is relative to bcc Ta, fcc Cu and diamond Si.", "Our list of phases has no other structure of this formula, so none was compared."], "values": {"formation_energy_eV_per_atom": -0.368, "energy_above_hull_meV_per_atom": 0, "cohesive_energy_eV_per_atom": 7.1, "band_gap_eV": 0.0, "states_at_fermi_level_per_eV_per_atom": 0.53, "unenhanced_sommerfeld_coefficient_mJ_per_K2_per_mol_of_atoms": 1.24, "density_g_per_cm3": 14.15, "volume_Å3_per_atom": 15.95, "magnetic_order": "none", "formation_energy_with_spin_orbit_eV_per_atom": -0.375, "band_gap_with_spin_orbit_eV": 0.0, "states_at_fermi_level_with_spin_orbit_per_eV_per_atom": 0.55, "dimensions_of_bonding": 3, "is_polar": false, "nearest_neighbours_Å": {"Cu–Si": 2.49, "Ta–Cu": 2.65}, "neighbours": {"Ta": "2 Cu at 2.65 Å, 2 Si at 2.65 Å and 11 Ta at 2.78 to 3.30 Å", "Cu": "2 Si at 2.49 Å and 8 Ta at 2.65 Å", "Si": "2 Cu at 2.49 Å and 8 Ta at 2.65 Å"}, "lowest_mixture_of_other_formulas": [{"formula": "Ta3Si", "space_group": "P4_2/n", "share_of_atoms": 0.667, "formation_energy_eV_per_atom": -0.482, "structure_is_from": "the Materials Project"}, {"formula": "Ta", "space_group": "P-42_1m", "share_of_atoms": 0.167, "formation_energy_eV_per_atom": -0.01, "lies_below_the_elements_reference": true, "structure_is_from": "the Materials Project"}, {"formula": "Cu", "share_of_atoms": 0.167}], "energy_above_that_mixture_meV_per_atom": -45}, "structure": {"cell": {"a": 6.205, "c": 4.971}, "sites": [["Ta", "8j", 0.1586, 0.6586, 0.25], ["Cu", "2a", 0, 0, 0], ["Si", "2b", 0, 0, 0.5]], "relaxed_in": "r²SCAN", "before_relaxation": {"source": "a guess, made by putting other elements into another crystal's structure, and relaxing or resizing it with learned potentials", "space_group": "I422", "cell": {"a": 6.23, "c": 4.936}, "sites": [["Ta", "8j", 0.1565, 0.6565, 0.25], ["Cu", "2a", 0, 0, 0], ["Si", "2b", 0, 0, 0.5]]}}, "notes_on_the_results": {"notes": ["The relaxed crystal is itself among the listed phases, one built by analogy with a form of Ta₄NiSi.", "No lower state came from starting with parallel spins."]}, "run_times": {"relaxation_and_ground_state": ["The learned potential PET-MAD, first guess at the structure, which DFT may not use (6 atoms): 16 s on 4 vCPUs (AMD EPYC).", "r²SCAN single point, 5 runs (6 atoms): from 7 s (7×7×7 k-mesh, light settings) to 18 s (10×10×10 k-mesh) on 4 vCPUs (AMD EPYC), summing to 59 s.", "r²SCAN relaxation (6 atoms, 360 k-points, 5 steps): 18 s on 4 vCPUs (AMD EPYC).", "r²SCAN single point with band energies (6 atoms, 8×8×8 k-mesh, bands at 216 k-points): 13 s on 4 vCPUs (AMD EPYC).", "r²SCAN single point with density of states (6 atoms, 6×6×6 k-mesh, 12×12×12 k-mesh for the density of states): 15 s on 4 vCPUs (AMD EPYC).", "r²SCAN+SOC single point with density of states (6 atoms, 6×6×6 k-mesh, 12×12×12 k-mesh for the density of states): 15 s on 16 vCPUs (AMD EPYC).", "Together these used 12 vCPU-minutes."]}}